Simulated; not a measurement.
{"formula": "KPaN2", "space_group": "R-3m", "property": "effective masses", "method": {"name": "r²SCAN without spin–orbit coupling or phonons, as the bare bands' conductivity masses, averaged over each edge's carriers at 300 K", "program": "The DFT code and BoltzTraP2 26.3.1", "known_error": "We have no test on f bands, whose masses depend strongly on the functional."}, "notes": ["A carrier's mass is the harmonic mean over directions.", "The distance to the next band is the least at one k-point, among the states within 0.1 eV of the edge.", "In reality an actinide's 5f bands are much changed by spin–orbit coupling and by correlation, which are left out, so the figures for any edge that is made of them are only a rough guide.", "Coordinates of k are in the reciprocal axes of the conventional cell.", "The remaining notes are on the crystal's structure and ground state.", "Few compounds of Pa have been made, so a missing competing phase is likelier than usual.", "The gap in r²SCAN is typically 20 to 30% too narrow, by our tests.", "With spin–orbit coupling a gap in r²SCAN is usually too narrow, so it needn't be nearer the real one than the gap without."], "structure": {"cell": {"a": 3.598, "c": 19.159}, "sites": [["K", "3a", 0, 0, 0], ["Pa", "3b", 0, 0, 0.5], ["N", "6c", 0, 0, 0.2204]], "relaxed_in": "r²SCAN", "starting_structure": "a calculated one from the Alexandria database"}, "values": {"electron_mass_mₑ": 2.5, "electron_masses_by_direction_mₑ": {"in the ab plane": 3.9, "along c": 1.4}, "electron_density_of_states_mass_mₑ": 2.9, "effective_density_of_conduction_states_at_300_K_per_cm3": 1.2e+20, "conduction_bottom_at": "zone-boundary point k = (0, 0, 1.5)", "distance_to_the_next_conduction_band_eV": 0.96, "hole_mass_mₑ": 1.1, "hole_masses_by_direction_mₑ": {"in the ab plane": 0.85, "along c": 3.5}, "hole_density_of_states_mass_mₑ": 3.2, "effective_density_of_valence_states_at_300_K_per_cm3": 1.5e+20, "valence_top_at": "zone-boundary point k = (0, 0.5, 1)", "distance_to_the_next_valence_band_eV": 0.1}, "ground_state": {"method": "r²SCAN", "program": "dft", "energy_above_hull_meV_per_atom": 0, "magnetic_order": "none"}, "run_times": {"this_property": ["r²SCAN single point with band energies, 5 runs (4 atoms, 196 k-points): from 6 s (bands at 98 k-points) to 11 s (bands at 320 k-points) on 4 vCPUs (Intel Xeon), summing to 43 s.", "BoltzTraP2, band interpolation and Boltzmann transport (4 atoms, 3 bands, 612 irreducible k-points): 11 s on 4 vCPUs (Intel Xeon).", "Together these used 3.6 vCPU-minutes."]}}